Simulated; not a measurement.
{"formula": "BaFeIrO6", "space_group": "P312", "property": "magnetic ordering temperature, exchange couplings and magnons", "method": {"name": "r²SCAN linear response, with a classical Monte Carlo", "program": "The DFT code and UppASD 6.0.2"}, "notes": ["These values belong to the calculated collinear order, which may well not be the real one, and another order would have others.", "The spins are turned slightly, with all the electrons free to relax, and the energy is mapped on E = −Σ J e·e over pairs of unit vectors, so a positive J favours parallel spins.", "The response leaves out the U with which the crystal was relaxed.", "The Curie–Weiss temperature is much rougher than an ordering temperature, and can have the wrong sign where couplings compete.", "A coupling's neighbours are the number of such pairs that an atom of its first site has, on average.", "The values leave out spin–orbit coupling.", "The remaining notes are on the crystal's structure and ground state.", "The magnetic orders were compared without spin–orbit coupling, which is strong on Ir, and can change which is lowest.", "r²SCAN+U can choose the wrong magnetic order, or give one to a crystal that really has none."], "caution": "Some of these results are doubtful; see the notes after them.", "structure": {"cell": {"a": 5.245, "c": 5.638}, "sites": [["Ba", "1a", 0, 0, 0], ["Fe", "1d", "1/3", "2/3", 0.5], ["Ir", "1f", "2/3", "1/3", 0.5], ["O", "6l", 0.4005, 0.0134, 0.6927]], "relaxed_in": "r²SCAN+U (U = 2.5 eV on Fe)", "starting_structure": "a calculated one from the Alexandria database"}, "values": {"neel_temperature_K": 216, "mean_field_temperature_K": 358, "curie_weiss_temperature_K": 337, "model_keeps_the_order": true, "magnon_bandwidth_meV": 90, "fastest_magnon_speed_km_per_s": 5.4, "slowest_magnon_speed_km_per_s": 1.4, "mean_spins_by_hirshfeld_partitioning_μB": {"Fe": 3.33}, "chief_couplings": [{"pair": "Fe–Fe", "distance_Å": 5.24, "neighbours": 4, "spins": "parallel", "J_meV": 18.2}, {"pair": "Fe–Fe", "distance_Å": 5.24, "neighbours": 2, "spins": "parallel", "J_meV": 9.8}, {"pair": "Fe–Fe", "distance_Å": 7.7, "neighbours": 10, "spins": "opposed", "J_meV": -0.24}, {"pair": "Fe–Fe", "distance_Å": 7.7, "neighbours": 2, "spins": "opposed", "J_meV": -0.07}, {"pair": "Fe–Fe", "distance_Å": 9.08, "neighbours": 2, "spins": "parallel", "J_meV": -0.7}, {"pair": "Fe–Fe", "distance_Å": 9.08, "neighbours": 4, "spins": "parallel", "J_meV": 0.2}]}, "ground_state": {"method": "r²SCAN+U", "program": "dft", "energy_above_hull_meV_per_atom": 63, "magnetic_order": "antiferromagnetic", "kind_of_order_is_decided_in_this_method": false}, "notes_on_the_results": {"notes": ["An oxide or a halide without a gap is often a false metal, whose couplings can be far from the real crystal's.", "In this calculation it is a metal. The moments on Ir (1.32 μB) and O (0.18 μB) count as induced, and not as spins. Induced moments are by Hirshfeld's partitioning. The spins of Fe are given the atoms' own moments, by Hirshfeld's partitioning, since the DFT code's figure for the moment that turns with each is much smaller, or of the other sign. The magnons depend on that choice, and are rough.", "All of one atom's couplings add up to: Fe +92.6 meV. In such a sum each counts as positive where it favours this order. The model fades them out between 12 and 24 Å, and each sum is of the faded ones, though the chief couplings are given whole. Pairs that the crystal's symmetry relates have different couplings in this order, which no Heisenberg model on a rigid lattice would give. One cause may be that the order strains the cell, so that the pairs' lengths differ from those listed by up to 0.14 Å. The couplings are therefore averaged for all but the magnons, and then add up to: Fe +92.6 meV. In the model, parallel spins lie 2.7 meV per spin above this order, with the structure held.", "In the model this order is stable against every small turn, so no spiral, canting or other order lies lower.", "The magnons are from linear spin-wave theory without anisotropy. The higher magnons would be broadened by the electrons' spin flips.", "The response is on a k-mesh of 400 points, with a smearing of 0.1 eV. The DFT code warned that this smearing is too wide for a gap on that mesh, so the couplings may be far from those at 0 K.", "A metal's distant couplings converge slowly. In our test on 142 metals of up to 16 atoms, by the force theorem, a k-mesh 1.5 times as fine, with the couplings faded out by 36 Å, changed the mean-field temperature by a median 1%. It changed those stiffnesses and magnon speeds that we would give as values by a median 3%, and one in ten by over 14%, and it reversed the order's stability against small turns in 9 of the metals.", "The remaining notes are on the crystal's structure and ground state.", "The gap with spin–orbit coupling isn't given, since it didn't pass our checks.", "The magnetic order is undecided, since the lowest states are too close to rank with confidence.", "A distortion to a lower symmetry strains the crystal by up to 2.0% and shifts atoms by up to 0.07 Å, which is averaged out in the structure that is given.", "The crystal comes out as a metal with its U, which suits insulators: a U favours moments, and an order of charges or orbitals that would open a gap can be missed."]}, "run_times": {"this_property": ["r²SCAN single point (18 atoms, 60 k-points, spin-polarised, light settings): 17 s on 16 vCPUs (AMD EPYC).", "r²SCAN single point with exchange couplings (18 atoms, 400 k-points, spin-polarised): 11 min on 16 vCPUs (Intel Xeon).", "UppASD, classical Heisenberg Monte Carlo temperature scan with the model's ground state and spin waves (2 spins and 434 couplings per cell, supercells of some thousands of spins): 4.3 min on 2 vCPUs (AMD EPYC).", "Together these used 3.1 vCPU-hours."]}}